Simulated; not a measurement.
{"formula": "NbNiPt2", "space_group": "Pmmn", "property": "electric field gradients and quadrupole couplings", "method": {"name": "r²SCAN", "program": "our DFT code", "known_error": "These runs use's own PAW data, which differ from the ground state's."}, "notes": ["The gradients are for atoms at rest. Vzz is the tensor's principal value of largest size. A coupling is the size of eQVzz/h, for the isotope's tabulated quadrupole moment Q (Stone, IAEA, INDC(NDS)-0833, 2021).", "Spin–orbit coupling is left out, which can move the gradients at and beside Pt. In our tests it moved some heavy elements' by next to nothing, and Bi's in Bi₂Se₃ by over half.", "We haven't compared a gradient at Pt with measurement, so the known error doesn't cover it."], "caution": "Some of these results are doubtful; see the notes after them.", "structure": {"origin_choice": 2, "cell": {"a": 4.441, "b": 5.436, "c": 4.812}, "sites": [["Nb", "2a", 0.25, 0.25, 0.1521], ["Ni", "2b", 0.25, 0.75, 0.1682], ["Pt", "4e", 0.25, 0.4989, 0.6743]], "relaxed_in": "r²SCAN", "starting_structure": "a guess, made by putting other elements into another crystal's structure, and relaxing or resizing it with learned potentials"}, "values": {"sites": {"Nb": {"Vzz_1e21_V_per_m2": 4.22, "asymmetry": 0.12, "isotope": "93Nb", "quadrupole_coupling_size_MHz": 32.6, "highest_NQR_line_MHz": 5.43}, "Ni": {"Vzz_1e21_V_per_m2": 3.95, "asymmetry": 0.43, "isotope": "61Ni", "quadrupole_coupling_size_MHz": 15.5, "highest_NQR_line_MHz": 7.98}, "Pt": {"Vzz_1e21_V_per_m2": -5.38, "asymmetry": 0.44, "Vzz_axis": "at 84° to its shortest bond (to Nb)"}}}, "ground_state": {"method": "r²SCAN", "program": "our DFT code", "energy_above_hull_meV_per_atom": 0, "magnetic_order": "none"}, "notes_on_the_results": {"notes": ["By Löwdin's projections in our DFT code, Pt's d orbitals hold 8.89 electrons, and dxy + dx²−y² − (dxz + dyz)/2 − dz² is +0.01, with z along the axis of Vzz. These counts move charge from anions to cations, so they compare only between sites with like neighbours, and to about 0.03 electron. A positive imbalance makes Vzz more positive, but uneven p orbitals, which aren't counted, often outweigh it.", "The gradient at Pt is what is left of large parts that cancel.", "The gradient at Ni is less sure than the known error says. In our repeats of gradients over 0.3 × 10²¹ V/m² that passed our other checks, our DFT code's and VASP's sizes differed by over a quarter at 17 of 48 sites of Ni, against 4% of the sites of most other elements.", "At Nb and Ni, a coarser mesh of k-points may change the gradient by up to a quarter, or by 0.04 × 10²¹ V/m² where it is small."]}, "run_times": {"this_property": ["Our DFT code, r²SCAN single point with electric field gradients (8 atoms, 3,432 k-points): 3.2 min on 4 vCPUs (Intel Xeon).", "Our DFT code, r²SCAN single point with electric field gradients on a coarser k-mesh as a check (8 atoms, 1,584 k-points): 73 s on 4 vCPUs (Intel Xeon).", "Our DFT code, r²SCAN single point (8 atoms, 784 k-points): 71 s on 4 vCPUs (AMD EPYC).", "Together these used 23 vCPU-minutes."]}}